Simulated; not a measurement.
{"material": "amorphous SiO₂/largely crystalline HfO₂ with an oxide layer of 50% La and 50% Th", "family": "dipole layers between amorphous silica and largely crystalline hafnia", "design": {"dopant": "Th", "codopant": "La", "share": 50}, "added_cations_1e14_per_cm2": {"La": 3.63, "Th": 3.63}, "method": "Learned potentials made this structure. NEP89 quenched the two films, and PET-MAD relaxed them, and then, with every mass set to 25 u, melted the middle of the stack at 5000 K, held it at 3200 K for 4.5 ps, cooled it to 1400 K in 9 ps and then to 100 K, and relaxed it. r²SCAN at 500 eV (PAW, Γ point, dipole correction) then relaxed it for up to 12 steps, towards 0.12 eV/Å. Atoms tagged 0 stayed where the potentials put them, and those tagged 2 moved as one body. The undoped stacks' and crystalline oxides' values were calculated beforehand in the DFT code, with the same PAW files. A threshold shift is the vacuum step of a blank, which is the same stack with a layer of HfO₂, less this stack's.", "check_against_measurements": "This method missed its check: for six elements, differences between mean shifts were 0.32 V off, where 0.25 was allowed and predicting no change gives 0.44. That supports a large change's direction, and not its size. The other quantities are unchecked. No measured shift was compared for Th.", "limits": "There is no silicon channel, gate metal or fixed charge, and the layer was put at the interface by hand. The potentials have no explicit long-range electrostatics. PET-MAD's energies favour large dipoles more than r²SCAN's do, so it probably exaggerates differences between layers. The slab's free faces can set its gap. The melt's height is fixed by an assumed volume for each oxide, which the added thickness mostly repeats.", "note": "This is one small glass. Its step scatters from glass to glass by 0.6 to 1.2 V, depending on the layer, so only the mean of many is a prediction. A state's shares are as the DFT code divides it among the atoms, and another division would give other shares.", "zero_of_the_shifts": "The blank only adds HfO₂ to HfO₂, which should shift nothing, yet its vacuum step lies 0.26 ± 0.05 V from that of the stack with no layer, for an unknown cause. So the zero of these shifts is unsure by about that much, and those from the blank were mostly more negative than the measured ones.", "threshold_shift_of_all_cells_V": {"mean": -0.472, "standard_error": 0.069, "cells": 128, "mean_from_the_stack_with_no_layer": -0.207}, "r2SCAN": {"vacuum_step_hafnia_less_silica_eV": -1.654, "slab_gap_eV": 4.254, "highest_filled_state_shares": {"Si": 0.03, "O": 0.94, "Hf": 0.0, "La": 0.02, "Th": 0.01}, "lowest_empty_state_shares": {"Si": 0.0, "O": 0.41, "Hf": 0.58, "La": 0.0, "Th": 0.01}, "threshold_shift_V": -0.13, "largest_force_left_eV_per_angstrom": 0.099, "dopants": {"La": {"effective_coordination_number": 5.09, "oxygen_bond_angstrom": 2.419, "share_of_its_oxygens_on_Si": 0.58, "share_of_its_oxygens_on_Hf": 0.26}, "Th": {"effective_coordination_number": 6.11, "oxygen_bond_angstrom": 2.361, "share_of_its_oxygens_on_Si": 0.37, "share_of_its_oxygens_on_Hf": 0.47}}, "Si_O_Si_bridges": 41, "oxygens_on_one_Si": 14, "O_O_bonds": 0}, "structure_from_the_learned_potentials": {"cell_angstrom": [10.5, 10.5, 30.0], "elements": "Si Si Si O O Si O Si O O O O O Si O Si O Si O O O Si O O Si O O O O O Si Si Si O Si Si O Si O O O O Si O Si O O O O O Si Si O O O Si Si O O O Si O O Si O O O O O O O O O O Hf O Hf Hf Hf O O Hf O O O O O O Hf Hf O Hf Hf O O Hf Hf O O Hf Hf Hf O O O Hf O Hf O Hf Hf O O O O O Hf O O Hf O O O O O O O O O O Hf O O O O O Hf O O Hf O O O Hf O O O La O Th O O Th O O O La Th La O Th O O O O La", "tags": "0111111110000101010111011111001000110011111001111100000000010000100101112111222211211221122121221212212121112212111211221111212112112221212222211111111111111111111111", "positions_angstrom": [[6.223, 4.49, 6.67], [5.991, 4.425, 9.829], [8.319, 2.564, 10.789], [3.795, 5.364, 14.244], [4.254, 0.881, 17.108], [1.254, 5.743, 10.946], [1.019, 4.748, 9.704], [9.432, 7.368, 11.799], [10.351, 5.999, 11.695], [4.187, 0.811, 6.02], [7.568, 8.087, 6.122], [6.368, 3.982, 8.198], [7.666, 4.291, 5.923], [5.645, 8.276, 16.131], [9.73, 7.758, 7.603], [3.336, 0.28, 11.674], [4.166, 2.169, 8.214], [8.121, 3.102, 13.679], [9.373, 4.705, 7.857], [2.006, 2.789, 14.51], [8.923, 2.643, 12.311], [3.345, 9.104, 13.936], [4.89, 8.663, 6.475], [8.911, 7.452, 13.283], [8.531, 9.413, 15.904], [6.108, 6.054, 10.199], [8.349, 7.2, 10.598], [9.365, 2.785, 14.736], [3.679, 10.112, 8.314], [10.27, 10.38, 7.33], [7.243, 10.266, 9.62], [9.988, 9.17, 8.344], [6.169, 7.696, 6.931], [6.127, 0.39, 8.495], [6.853, 7.502, 10.055], [2.594, 6.186, 13.554], [9.416, 6.224, 5.573], [9.2, 7.764, 6.068], [9.561, 3.019, 9.896], [2.257, 5.275, 12.177], [5.334, 8.834, 17.605], [10.472, 8.603, 11.389], [1.327, 8.614, 10.475], [8.571, 9.499, 9.021], [10.389, 3.931, 8.87], [6.594, 9.084, 10.609], [7.782, 1.059, 10.461], [7.185, 3.68, 10.661], [1.91, 7.11, 10.403], [4.35, 8.823, 15.205], [9.216, 4.729, 6.227], [3.746, 9.859, 6.693], [6.428, 7.874, 8.554], [5.076, 3.48, 6.065], [2.205, 9.547, 6.153], [0.645, 10.102, 5.997], [0.906, 2.618, 6.328], [0.977, 9.071, 8.964], [0.717, 1.18, 5.525], [4.653, 3.942, 10.574], [3.995, 2.358, 6.594], [5.842, 6.102, 6.632], [2.51, 2.918, 6.202], [4.596, 0.791, 8.976], [4.406, 0.827, 10.578], [0.59, 2.769, 7.948], [10.373, 3.712, 5.651], [2.398, 9.624, 11.085], [10.183, 8.895, 5.302], [5.666, 6.694, 16.026], [3.061, 7.704, 13.166], [1.394, 6.328, 14.625], [9.766, 4.642, 22.876], [9.286, 8.037, 16.142], [8.008, 4.786, 19.19], [4.649, 8.543, 20.326], [1.017, 0.507, 23.169], [6.266, 8.416, 24.266], [2.762, 3.169, 24.268], [6.266, 9.89, 22.876], [0.988, 3.344, 20.76], [9.772, 2.255, 20.612], [6.265, 1.917, 22.683], [1.002, 0.791, 21.07], [6.93, 9.055, 15.451], [4.514, 1.873, 24.641], [1.016, 1.878, 24.641], [4.404, 0.768, 20.864], [6.237, 2.086, 20.518], [9.766, 3.171, 24.268], [2.767, 9.892, 22.882], [9.794, 7.37, 20.537], [6.263, 3.168, 24.268], [2.604, 8.876, 18.827], [1.016, 7.126, 24.642], [9.769, 8.42, 24.27], [4.342, 10.216, 18.822], [2.766, 1.92, 22.683], [1.096, 8.574, 20.899], [4.516, 0.506, 23.168], [4.513, 5.754, 23.161], [8.165, 10.108, 19.304], [6.269, 7.166, 22.679], [4.473, 6.027, 21.024], [8.012, 1.873, 24.639], [1.014, 10.008, 19.48], [8.049, 6.031, 21.001], [2.762, 2.166, 20.6], [8.017, 7.123, 24.635], [1.015, 5.759, 23.165], [6.204, 7.294, 20.607], [1.012, 4.32, 24.694], [9.787, 3.489, 18.857], [7.022, 2.302, 16.395], [4.558, 2.844, 15.153], [4.514, 4.314, 24.689], [0.993, 4.775, 19.227], [6.22, 3.484, 18.946], [9.772, 1.922, 22.684], [2.766, 8.418, 24.268], [2.799, 6.124, 19.018], [2.794, 3.524, 19.042], [4.259, 4.614, 17.249], [8.087, 0.779, 21.019], [8.014, 4.315, 24.69], [9.777, 6.022, 19.052], [9.768, 9.892, 22.881], [9.816, 0.906, 19.066], [6.249, 6.024, 19.057], [6.265, 4.64, 22.876], [2.824, 7.498, 20.51], [9.87, 8.86, 19.097], [4.517, 7.121, 24.635], [2.764, 7.169, 22.681], [9.776, 7.172, 22.682], [6.302, 0.53, 19.155], [8.014, 5.754, 23.164], [1.03, 6.065, 20.945], [2.763, 4.642, 22.879], [8.015, 0.504, 23.168], [4.518, 9.563, 24.693], [8.014, 9.564, 24.694], [1.018, 9.568, 24.698], [4.557, 4.684, 19.352], [8.23, 10.311, 17.266], [6.704, 2.331, 13.65], [7.752, 4.646, 14.088], [9.531, 6.126, 15.043], [2.48, 1.51, 12.238], [0.657, 1.193, 14.088], [1.364, 4.741, 17.164], [4.544, 3.285, 20.841], [2.788, 2.648, 16.705], [7.798, 8.501, 20.429], [8.103, 4.665, 17.109], [8.009, 3.295, 20.67], [2.869, 6.397, 16.647], [6.152, 4.408, 15.913], [3.943, 3.395, 12.736], [2.033, 9.896, 14.398], [9.133, 2.136, 16.942], [9.166, 0.055, 14.95], [4.192, 10.121, 12.937], [2.521, 0.918, 18.991], [0.744, 1.47, 16.398], [5.761, 0.857, 15.222]]}, "structure_after_r2SCAN": {"cell_angstrom": [10.5, 10.5, 30.0], "elements": "Si Si Si O O Si O Si O O O O O Si O Si O Si O O O Si O O Si O O O O O Si Si Si O Si Si O Si O O O O Si O Si O O O O O Si Si O O O Si Si O O O Si O O Si O O O O O O O O O O Hf O Hf Hf Hf O O Hf O O O O O O Hf Hf O Hf Hf O O Hf Hf O O Hf Hf Hf O O O Hf O Hf O Hf Hf O O O O O Hf O O Hf O O O O O O O O O O Hf O O O O O Hf O O Hf O O O Hf O O O La O Th O O Th O O O La Th La O Th O O O O La", "tags": "0111111110000101010111011111001000110011111001111100000000010000100101112111222211211221122121221212212121112212111211221111212112112221212222211111111111111111111111", "positions_angstrom": [[6.223, 4.49, 6.67], [5.996, 4.426, 9.823], [8.31, 2.549, 10.74], [3.833, 5.258, 14.148], [4.248, 0.759, 16.93], [1.268, 5.704, 10.898], [1.056, 4.698, 9.672], [9.457, 7.326, 11.791], [10.354, 5.951, 11.622], [4.187, 0.811, 6.02], [7.568, 8.087, 6.122], [6.368, 3.982, 8.198], [7.666, 4.291, 5.923], [5.642, 8.178, 16.004], [9.73, 7.758, 7.603], [3.335, 0.202, 11.617], [4.166, 2.169, 8.214], [8.142, 3.066, 13.584], [9.373, 4.705, 7.857], [1.972, 2.699, 14.359], [8.962, 2.595, 12.24], [3.344, 9.029, 13.85], [4.89, 8.663, 6.475], [8.966, 7.386, 13.283], [8.519, 9.302, 15.728], [6.118, 6.05, 10.196], [8.353, 7.218, 10.604], [9.384, 2.734, 14.638], [3.679, 10.112, 8.314], [10.27, 10.38, 7.33], [7.234, 10.252, 9.612], [9.988, 9.17, 8.344], [6.169, 7.696, 6.931], [6.127, 0.39, 8.495], [6.856, 7.501, 10.056], [2.658, 6.12, 13.467], [9.416, 6.224, 5.573], [9.2, 7.764, 6.068], [9.557, 2.997, 9.86], [2.265, 5.216, 12.115], [5.399, 8.747, 17.488], [10.523, 8.546, 11.387], [1.354, 8.55, 10.44], [8.571, 9.499, 9.021], [10.389, 3.931, 8.87], [6.582, 9.079, 10.606], [7.772, 1.046, 10.449], [7.195, 3.681, 10.649], [1.927, 7.05, 10.323], [4.323, 8.75, 15.136], [9.216, 4.729, 6.227], [3.746, 9.859, 6.693], [6.428, 7.874, 8.554], [5.076, 3.48, 6.065], [2.205, 9.547, 6.153], [0.645, 10.102, 5.997], [0.906, 2.618, 6.328], [0.977, 9.071, 8.964], [0.717, 1.18, 5.525], [4.657, 3.925, 10.546], [3.995, 2.358, 6.594], [5.842, 6.102, 6.632], [2.51, 2.918, 6.202], [4.596, 0.791, 8.976], [4.421, 0.827, 10.58], [0.59, 2.769, 7.948], [10.373, 3.712, 5.651], [2.5, 9.494, 11.012], [10.183, 8.895, 5.302], [5.594, 6.597, 15.92], [3.151, 7.622, 13.057], [1.464, 6.304, 14.538], [9.735, 4.542, 22.68], [9.292, 7.959, 16.066], [7.975, 4.7, 19.014], [4.615, 8.438, 20.154], [0.986, 0.407, 22.974], [6.235, 8.315, 24.07], [2.731, 3.069, 24.073], [6.235, 9.789, 22.681], [0.965, 3.238, 20.586], [9.749, 2.145, 20.429], [6.234, 1.817, 22.488], [0.972, 0.678, 20.874], [6.928, 8.906, 15.277], [4.483, 1.772, 24.446], [0.985, 1.777, 24.446], [4.377, 0.661, 20.677], [6.214, 1.995, 20.329], [9.735, 3.071, 24.073], [2.736, 9.792, 22.687], [9.759, 7.276, 20.341], [6.232, 3.068, 24.072], [2.592, 8.748, 18.621], [0.985, 7.025, 24.446], [9.738, 8.32, 24.075], [4.324, 10.12, 18.634], [2.735, 1.819, 22.487], [1.074, 8.475, 20.698], [4.485, 0.405, 22.972], [4.482, 5.654, 22.966], [8.125, 10.003, 19.109], [6.238, 7.066, 22.484], [4.451, 5.92, 20.841], [7.981, 1.772, 24.444], [0.993, 9.894, 19.273], [8.019, 5.929, 20.812], [2.728, 2.049, 20.403], [7.986, 7.022, 24.439], [0.984, 5.659, 22.97], [6.166, 7.195, 20.41], [0.981, 4.219, 24.499], [9.763, 3.394, 18.696], [7.04, 2.24, 16.258], [4.543, 2.713, 15.014], [4.483, 4.214, 24.494], [0.971, 4.672, 19.047], [6.199, 3.388, 18.768], [9.741, 1.822, 22.489], [2.736, 8.318, 24.073], [2.784, 6.006, 18.862], [2.76, 3.413, 18.861], [4.236, 4.493, 17.082], [8.066, 0.667, 20.83], [7.983, 4.215, 24.495], [9.752, 5.932, 18.872], [9.737, 9.792, 22.686], [9.785, 0.802, 18.88], [6.213, 5.921, 18.871], [6.234, 4.539, 22.681], [2.8, 7.401, 20.326], [9.836, 8.766, 18.919], [4.486, 7.02, 24.439], [2.734, 7.069, 22.486], [9.746, 7.071, 22.487], [6.279, 0.452, 18.975], [7.984, 5.654, 22.968], [1.0, 5.964, 20.761], [2.732, 4.542, 22.684], [7.985, 0.404, 22.973], [4.487, 9.462, 24.498], [7.983, 9.464, 24.498], [0.987, 9.468, 24.503], [4.528, 4.573, 19.178], [8.193, 10.229, 17.067], [6.721, 2.31, 13.544], [7.796, 4.61, 13.988], [9.592, 6.002, 15.02], [2.386, 1.382, 12.12], [0.609, 1.081, 13.915], [1.321, 4.661, 16.994], [4.511, 3.173, 20.658], [2.754, 2.537, 16.521], [7.761, 8.392, 20.219], [8.099, 4.627, 16.938], [7.984, 3.19, 20.49], [2.918, 6.348, 16.523], [6.132, 4.32, 15.753], [3.882, 3.273, 12.658], [1.992, 9.774, 14.257], [9.153, 2.052, 16.806], [9.141, -0.073, 14.743], [4.198, 10.092, 12.898], [2.492, 0.808, 18.796], [0.725, 1.351, 16.225], [5.816, 0.75, 15.101]]}, "run_times": ["melt and quench of 2 cells with the learned potential PET-MAD, 64 runs (166 atoms): 2,621 to 6,286 s each on 4 vCPUs (AMD EPYC, Intel Xeon).", "r²SCAN relaxation, 128 runs (166 atoms): 142 to 2,035 s each on 16 vCPUs (AMD EPYC, Intel Xeon).", "HSE06 single point, 4 runs (166 atoms): 445 to 639 s each on 16 vCPUs (AMD EPYC)."]}